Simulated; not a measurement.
{"formula": "AgHg2InS4", "space_group": "I-42m", "property": "band gap", "method": {"name": "HSE06, without phonons or spin–orbit coupling, but for the values that name the coupling", "program": "dft", "known_error": "In our tests on 80 compounds of Cu or Ag, HSE06 missed the measured gap by 0.35 eV on average, and was usually too narrow."}, "notes": ["The change that spin–orbit coupling makes to the gap is from HSE06 made self-consistent with it.", "The remaining notes are on the crystal's structure and ground state.", "The ground state's two gaps alone don't show whether spin–orbit coupling has inverted the bands."], "structure": {"cell": {"a": 5.883, "c": 11.514}, "sites": [["Ag", "2a", 0, 0, 0], ["Hg", "4d", 0, 0.5, 0.25], ["In", "2b", 0, 0, 0.5], ["S", "8i", 0.2457, 0.2457, 0.3789]], "relaxed_in": "r²SCAN+rVV10", "starting_structure": "a calculated one from the Alexandria database"}, "values": {"band_gap_eV": 0.88, "gap_type": "direct", "valence_top_at": "Γ", "conduction_bottom_at": "Γ", "least_direct_gap_eV": 0.88, "band_gap_with_spin_orbit_eV": 0.87, "least_direct_gap_with_spin_orbit_eV": 0.87}, "ground_state": {"method": "r²SCAN+rVV10", "program": "dft", "energy_above_hull_meV_per_atom": 23, "band_gap_eV": 0.22, "band_gap_with_spin_orbit_eV": 0.2, "magnetic_order": "none"}, "run_times": {"this_property": ["HSE06 single point, 2 runs (8 atoms, 75 k-points): 24 to 26 s each on 16 vCPUs (AMD EPYC).", "HSE06 single point with band energies (8 atoms, 75 k-points, bands at 3 k-points): 45 s on 16 vCPUs (AMD EPYC).", "HSE06+SOC single point with band energies, 2 runs (8 atoms, 75 k-points): 3.0 min (bands at 1 k-point) and 4.7 min (bands at 3 k-points) on 16 vCPUs (AMD EPYC).", "Together these used 2.5 vCPU-hours."]}}